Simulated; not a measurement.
{"formula": "Mg3Ag2Ga2", "space_group": "Immm", "property": "relaxed structure and formation energy", "method": {"name": "r²SCAN", "program": "dft", "known_error": "On alloys and other crystals with few anions or none in our tests, it missed measured formation enthalpies by 0.05 eV per atom and volumes by 1.5% on average. Its competing phases and elements may have used any of our builds. Put on one zero, their energies agreed within 0.13 meV per atom in nine of ten, but about one magnetic run in fifty ended in another state."}, "notes": ["A learned potential took the relaxation's first steps, and DFT finished it. No distortion of lower symmetry was looked for, except any that an order of spins or orbitals brings, so the crystal may be unstable against one.", "The hull is built from a list of measured and predicted phases of these elements, in the same method. Most of those were relaxed by a learned potential and then loosely by DFT, which in a few left the potential's cell as it was.", "In our tests the cohesive energies of 22 transition metals missed by 0.4 eV per atom on average, and a compound carries its elements' errors in proportion.", "The states at the Fermi level are averaged over about 0.1 eV.", "A label such as Mg1 counts that element's sites, in the structure's order.", "The formation energy is relative to hcp Mg, fcc Ag and α-Ga.", "Our list of phases has no other structure of this formula, so none was compared."], "values": {"formation_energy_eV_per_atom": -0.143, "energy_above_hull_meV_per_atom": 42, "cohesive_energy_eV_per_atom": 2.51, "band_gap_eV": 0.0, "states_at_fermi_level_per_eV_per_atom": 0.28, "unenhanced_sommerfeld_coefficient_mJ_per_K2_per_mol_of_atoms": 0.66, "density_g_per_cm3": 5.53, "volume_Å3_per_atom": 18.38, "magnetic_order": "none", "dimensions_of_bonding": 3, "is_polar": false, "nearest_neighbours_Å": {"Ga–Ga": 2.52, "Ag–Ga": 2.62, "Mg–Ag": 2.85, "Mg–Ga": 2.91}, "neighbours": {"Mg1": "8 Ga at 3.01 Å, 4 Ag at 3.05 Å and 2 Mg at 3.13 Å", "Mg2": "5 Ag (1 at 2.85 and 4 at 2.94 Å), 2 Ga at 2.91 Å and 6 Mg (2 at 3.13 and 4 at 3.25 Å)", "Ag": "2 Ga at 2.62 Å, 7 Mg (1 at 2.85, 4 at 2.94 and 2 at 3.05 Å) and 2 Ag at 3.13 Å", "Ga": "3 Ga (1 at 2.52 and 2 at 3.13 Å), 2 Ag at 2.62 Å and 6 Mg (2 at 2.91 and 4 at 3.01 Å)"}, "lowest_mixture_of_other_formulas": [{"formula": "MgAg", "space_group": "Pm-3m", "share_of_atoms": 0.571, "formation_energy_eV_per_atom": -0.211, "structure_is_from": "the Materials Project"}, {"formula": "MgGa2", "space_group": "P6_3/mmc", "share_of_atoms": 0.429, "formation_energy_eV_per_atom": -0.149, "structure_is_from": "the Materials Project"}], "energy_above_that_mixture_meV_per_atom": 42}, "structure": {"cell": {"a": 3.132, "b": 4.472, "c": 18.37}, "sites": [["Mg", "2a", 0, 0, 0], ["Mg", "4j", 0.5, 0, 0.2979], ["Ag", "4j", 0.5, 0, 0.1427], ["Ga", "4i", 0, 0, 0.4315]], "relaxed_in": "r²SCAN", "before_relaxation": {"source": "a calculated one from the Alexandria database", "space_group": "Immm", "cell": {"a": 3.248, "b": 4.467, "c": 18.427}, "sites": [["Mg", "2a", 0, 0, 0], ["Mg", "4j", 0.5, 0, 0.2985], ["Ag", "4j", 0.5, 0, 0.1443], ["Ga", "4i", 0, 0, 0.4313]]}}, "notes_on_the_results": {"notes": ["No lower state came from starting with parallel or opposed spins.", "Its electrons could fill whole bands, but these overlap the next by at least 1.95 eV."]}, "run_times": {"relaxation_and_ground_state": ["The learned potential PET-MAD, first guess at the structure, which DFT may not use (7 atoms): 15 s on 4 vCPUs (AMD EPYC).", "r²SCAN single point, 9 runs (7 atoms): from 8 s (336 k-points, light settings) to 20 s (336 k-points, spin-polarised, light settings) on 4 vCPUs, summing to 1.8 min.", "r²SCAN single point, 4 runs (14 atoms, spin-polarised, light settings): from 8 s (196 k-points) to 17 s (200 k-points) on 16 vCPUs (AMD EPYC), summing to 56 s.", "r²SCAN relaxation, 2 runs (7 atoms, 5 steps): 9 s (336 k-points) and 13 s (720 k-points) on 16 vCPUs (AMD EPYC).", "r²SCAN single point with band energies (7 atoms, 400 k-points, bands at 297 k-points): 8 s on 16 vCPUs (AMD EPYC).", "Together these used 31 vCPU-minutes."]}}